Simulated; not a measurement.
{"formula": "Pb2EuAtF5", "space_group": "P4/nmm", "property": "orbital make-up of the electronic states", "method": {"name": "r²SCAN, with Löwdin's projections of the states", "program": "our DFT code", "known_error": "In our tests on 61 crystals, our DFT code and VASP agreed within 0.05 eV on a centre and 1 point on a share nine times in ten, but another choice of orbitals often changes a share by 10 to 60% of itself, and typically moves a centre by 0.1 eV, or by 0.3 for an early metal's d and 0.7 for a metal's p."}, "notes": ["Our DFT code projects the states on free atoms' orbitals, made orthogonal by Löwdin's method, and our own script averages over energy, so counts and shares are approximate.", "A shell's centre is the mean energy of the middle 80% of its filled states, over all its element's atoms, and its marks are the means around their 10% and 90% points. Its count includes its share of the bonds, so a formally empty shell has one too.", "What a shell has below the lowest energy that is counted, as in the 2s bands of N, O and F, is left out, so its count can be short.", "Energies are from the Fermi level, and states are counted down to −12 eV, or −17 for Pb 6s. A shell may have gaps between its marks, so its centre is a mean and needn't be a level. Weight in a distant band can pull a mark far out, and the centre too.", "Densities of states are of both spins, and are converged to about 5%, except beside narrow peaks and in dips. Those at the Fermi level are averaged over about 0.1 eV, so beside a steep edge they take in its tail.", "Most metals' empty p shells aren't projected on, so their neighbours' counts and shares take in part of that weight.", "The d shell of Eu is wide enough to take in part of the neighbours' states, so its weight in the filled states and at the Fermi level can be too high.", "These states are calculated without spin–orbit coupling, which would split At 6p, Eu 4f and Pb 6p.", "The remaining notes are on the crystal's structure and ground state.", "Nearly all the compounds of At from which the hull is built are copies of like elements' compounds, so a missing competing phase is likelier than usual.", "r²SCAN can make the volume of a compound of divalent Eu 5% too small. Spin–orbit coupling, left out unless a result names it, is strong in At. In our r²SCAN tests it raised four astatides' formation energies by 0.2 eV per At atom, lowered KAtF₄'s by as much, and narrowed the astatides' gaps by up to 0.9 eV.", "Going by its formulas, the lowest mixture of competing phases holds more trivalent Eu than the crystal does. r²SCAN binds that ion too weakly, and so puts the crystal too low against that mixture, by up to about 30 meV per atom.", "r²SCAN can choose the wrong magnetic order in a metal."], "caution": "The crystal's structure or ground state is in some doubt; see the notes after the results.", "structure": {"origin_choice": 2, "cell": {"a": 6.021, "c": 9.828}, "sites": [["Pb", "2c", 0.25, 0.25, 0.2542], ["Pb", "2c", 0.25, 0.25, 0.7123], ["Eu", "2a", 0.75, 0.25, 0], ["At", "2b", 0.75, 0.25, 0.5], ["F", "2c", 0.25, 0.25, 0.0242], ["F", "8j", 0.0116, 0.0116, 0.8388]], "relaxed_in": "r²SCAN", "starting_structure": "a guess, made by putting other elements into another crystal's structure, with its cell estimated from like compounds, by learned potentials and a fit to DFT's volumes"}, "values": {"filled_shells": {"Pb 6s": {"electrons_per_atom": 1.9, "centre_eV": -9.15, "lower_mark_eV": -11.2, "upper_mark_eV": -4.5}, "Pb 6p": {"electrons_per_atom": 0.9, "centre_eV": -6.82, "lower_mark_eV": -8.3, "upper_mark_eV": -4.1}, "Eu 5d": {"electrons_per_atom": 0.6, "centre_eV": -7.82, "lower_mark_eV": -10.2, "upper_mark_eV": -6.1}, "Eu 4f": {"electrons_per_atom": 7.0, "centre_eV": -0.1, "lower_mark_eV": -0.2, "upper_mark_eV": 0.0}, "At 6p": {"electrons_per_atom": 5.3, "centre_eV": -4.07, "lower_mark_eV": -5.8, "upper_mark_eV": -3.3}, "F 2p": {"electrons_per_atom": 5.6, "centre_eV": -7.19, "lower_mark_eV": -8.7, "upper_mark_eV": -5.6}}, "states_at_the_fermi_level_per_eV_per_atom": null, "mean_states_per_eV_per_atom_in_ranges_from_the_fermi_level": {"−1.5 to 0 eV": 0.52, "−0.3 to 0 eV": 2.59, "0 to 0.3 eV": 0.036, "0 to 1.5 eV": 0.28}, "shares_at_the_fermi_level_percent": {"Eu 4f": 98, "Pb 6p": 1}, "states_at_the_fermi_level_per_eV_per_atom_of_its_element": null}, "ground_state": {"method": "r²SCAN", "program": "our DFT code", "energy_above_hull_meV_per_atom": 83, "magnetic_order": "ferromagnetic", "kind_of_order_is_decided_in_this_method": false}, "notes_on_the_results": {"notes": ["No value is given for the states at the Fermi level, since the states vary too steeply with energy there for an average to describe them.", "Within 1.5 eV of the Fermi level the density of states, per eV and atom and averaged over about 0.1 eV, is highest (3.60) at −0.10 eV. It stays above half of that from −0.23 to +0.03 eV. Unaveraged, it is under 0.002, as in a gap or a very light band, from about −2.98 to −0.23 eV.", "The remaining notes are on the crystal's structure and ground state.", "The magnetic order is undecided, since the lowest states are too close to rank with confidence.", "r²SCAN puts europium's filled 4f states too high, which often closes a gap, and then makes its magnetic order unreliable. In that functional the crystal's electrons nearly fill whole bands, so the real one may well be a semiconductor."]}, "run_times": {"this_property": ["Our DFT code, r²SCAN single point with density of states (18 atoms, 144 k-points, 847-point k-mesh for the density of states, spin-polarised): 1.8 min on 16 vCPUs (Intel Xeon)."]}}